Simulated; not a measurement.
{"formula": "NbVAu", "space_group": "Cm", "property": "relaxed structure and formation energy", "method": {"name": "r²SCAN", "program": "our DFT code", "known_error": "On magnetic metals in our tests, it missed measured formation enthalpies by 0.08 eV per atom and volumes by 2% on average. Its competing phases and elements may have used any of our builds. Put on one zero, their energies agreed within 0.13 meV per atom in nine of ten, but about one magnetic run in fifty ended in another state."}, "notes": ["A learned potential took the relaxation's first steps, and DFT finished it. No distortion of lower symmetry was looked for, except any that an order of spins or orbitals brings, so the crystal may be unstable against one.", "The values with spin–orbit coupling rest on a further run, with no atom moved and the spins started along c. All the others leave it out. In our tests on six compounds, our DFT code and VASP differed by 0.01 eV per atom on average in the coupling's effect on the formation energy.", "The hull is built from a list of measured and predicted phases of these elements, in the same method. Most of those were relaxed by a learned potential and then loosely by DFT, which in a few left the potential's cell as it was.", "In our tests the cohesive energies of 22 transition metals missed by 0.4 eV per atom on average, and a compound carries its elements' errors in proportion.", "The states at the Fermi level are averaged over about 0.1 eV.", "A label such as Nb1 counts that element's sites, in the structure's order.", "The formation energy is relative to bcc Nb, bcc V and fcc Au.", "Our list of phases has no other structure of this formula, so none was compared.", "r²SCAN can give a metal moments that are too large, or that the real one lacks, and can choose the wrong order.", "r²SCAN's large moments on V made several metals' volumes over 5% too large in our tests."], "structure": {"cell": {"a": 9.203, "b": 4.102, "c": 5.69, "beta": 114.52}, "sites": [["Nb", "2a", 0, 0, 0], ["Nb", "2a", 0.312, 0, 0.6405], ["V", "2a", 0.3173, 0, 0.1565], ["V", "2a", 0.636, 0, 0.3132], ["Au", "2a", 0.6582, 0, 0.8239], ["Au", "2a", 0.9736, 0, 0.4798]], "relaxed_in": "r²SCAN", "before_relaxation": {"source": "a calculated one from the Alexandria database", "space_group": "Cm", "cell": {"a": 9.203, "b": 4.217, "c": 5.664, "beta": 116.56}, "sites": [["Nb", "2a", 0, 0, 0], ["Nb", "2a", 0.3022, 0, 0.6375], ["V", "2a", 0.3139, 0, 0.1543], ["V", "2a", 0.6177, 0, 0.3079], ["Au", "2a", 0.6528, 0, 0.8236], ["Au", "2a", 0.959, 0, 0.472]]}}, "values": {"formation_energy_eV_per_atom": -0.089, "energy_above_hull_meV_per_atom": 72, "cohesive_energy_eV_per_atom": 4.93, "band_gap_eV": 0.0, "states_at_fermi_level_per_eV_per_atom": 0.72, "unenhanced_sommerfeld_coefficient_mJ_per_K2_per_mol_of_atoms": 1.7, "density_g_per_cm3": 11.58, "volume_Å3_per_atom": 16.29, "magnetic_order": "antiferromagnetic", "kind_of_order_is_decided_in_this_method": true, "net_moment_μB_per_formula_unit": 0.0, "formation_energy_with_spin_orbit_eV_per_atom": -0.123, "band_gap_with_spin_orbit_eV": 0.0, "states_at_fermi_level_with_spin_orbit_per_eV_per_atom": 0.73, "dimensions_of_bonding": 3, "is_polar": true, "nearest_neighbours_Å": {"Nb–V": 2.66, "V–Au": 2.73}, "neighbours": {"Nb1": "5 V (2 at 2.66, 1 at 2.68 and 2 at 3.01 Å), 5 Au at 2.84 to 2.92 Å and 2 Nb at 2.91 Å [cuboctahedron]", "Nb2": "4 V (1 at 2.77, 2 at 2.79 and 1 at 2.92 Å), 6 Au at 2.86 to 2.92 Å and 2 Nb at 2.91 Å [cuboctahedron]", "V1": "5 Nb at 2.68 to 3.01 Å, 3 V (1 at 2.69 and 2 at 3.00 Å) and 4 Au (2 at 2.73 and 2 at 2.76 Å) [cuboctahedron]", "V2": "4 Nb (2 at 2.66 and 2 at 2.79 Å), 3 V (1 at 2.69 and 2 at 3.00 Å) and 5 Au at 2.83 to 2.92 Å [cuboctahedron]", "Au1": "4 V (2 at 2.76, 1 at 2.83 and 1 at 2.88 Å), 2 Au at 2.86 Å and 6 Nb (1 at 2.88, 1 at 2.91 and 4 at 2.92 Å) [cuboctahedron]", "Au2": "5 V (2 at 2.73, 1 at 2.85 and 2 at 2.92 Å), 5 Nb at 2.84 to 2.90 Å and 2 Au at 2.86 Å [cuboctahedron]"}, "lowest_mixture_of_other_formulas": [{"formula": "Nb3Au2", "space_group": "I4/mmm", "share_of_atoms": 0.556, "formation_energy_eV_per_atom": -0.193, "structure_is_from": "the Materials Project"}, {"formula": "V3Au", "space_group": "Pm-3n", "share_of_atoms": 0.444, "formation_energy_eV_per_atom": -0.121, "structure_is_from": "the Materials Project"}], "energy_above_that_mixture_meV_per_atom": 72}, "run_times": {"relaxation_and_ground_state": ["The learned potential PET-OMat, first guess at the structure, which DFT may not use (6 atoms): 6 s on 4 vCPUs (AMD EPYC).", "Our DFT code, r²SCAN single point (6 atoms, 96 k-points, spin-polarised): 3.8 min on 4 vCPUs (Intel Xeon).", "Our DFT code, r²SCAN relaxation, 3 runs (spin-polarised): from 43 s (6 atoms, 420 k-points, 7 steps) to 80 s (12 atoms, 240 k-points, 6 steps) on 16 vCPUs (Intel Xeon), summing to 3.1 min.", "Our DFT code, r²SCAN single point, 4 runs (6 atoms, 480 k-points, light settings): from 22 s to 45 s (spin-polarised) on 4 vCPUs (Intel Xeon), summing to 2.5 min.", "Our DFT code, r²SCAN single point, 15 runs (spin-polarised): from 15 s (6 atoms, 576 k-points, light settings) to 2.1 min (12 atoms, 288 k-points, light settings) on 16 vCPUs (Intel Xeon), summing to 13 min.", "Our DFT code, r²SCAN single point with band energies (12 atoms, 540 k-points, bands at 314 k-points, spin-polarised): 3.6 min on 16 vCPUs (Intel Xeon).", "Our DFT code, r²SCAN single point with density of states (12 atoms, 120 k-points, 960-point k-mesh for the density of states, spin-polarised): 47 s on 16 vCPUs (Intel Xeon).", "Our DFT code, r²SCAN+SOC single point with density of states (12 atoms, 120 k-points, 960-point k-mesh for the density of states): 5.4 min on 16 vCPUs (Intel Xeon).", "Together these used 7.4 vCPU-hours."]}}